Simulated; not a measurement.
{"formula": "Mn2RhSi", "space_group": "F-43m", "property": "altermagnetism and spin splitting", "method": {"name": "r²SCAN", "program": "dft", "known_error": "Its classing of a given order agreed with a second analysis for all 137 antiferromagnets in our tests, so it is as sure as the calculated order and structure."}, "notes": ["These values belong to the calculated collinear order, which may well not be the real one, and another order would have others.", "In the calculated order, spins are opposed in 3/4 of the Mn1–Mn2 pairs at 2.58 Å. An element's sites are numbered as they come in the structure. The real crystal's pattern can be another.", "The remaining notes are on the crystal's structure and ground state.", "r²SCAN can give a metal moments that are too large, or that the real one lacks, and can choose the wrong order.", "r²SCAN's large moments on Mn made several metals' volumes over 5% too large in our tests."], "caution": "The crystal's structure or ground state is in some doubt; see the notes after the results.", "values": {"is_altermagnet": false, "largest_spin_moment_within_a_sphere_μB": 3.63}, "structure": {"cell": {"a": 5.948}, "sites": [["Mn", "4a", 0, 0, 0], ["Mn", "4c", 0.25, 0.25, 0.25], ["Rh", "4b", 0.5, 0.5, 0.5], ["Si", "4d", 0.75, 0.75, 0.75]], "relaxed_in": "r²SCAN", "starting_structure": "a calculated one from the Open Quantum Materials Database"}, "ground_state": {"method": "r²SCAN", "program": "dft", "energy_above_hull_meV_per_atom": 111, "magnetic_order": "antiferromagnetic", "kind_of_order_is_decided_in_this_method": false}, "notes_on_the_results": {"notes": ["It isn't an altermagnet, since a translation takes one spin's atoms to the other's, which makes the two spins' bands the same at every k-point. None of the orders that were searched is one.", "The remaining notes are on the crystal's structure and ground state.", "The magnetic order is undecided, since the lowest states are too close to rank with confidence.", "In its magnetic order, a distortion shifts atoms by up to 0.04 Å, which is averaged out in the structure that is given."]}}